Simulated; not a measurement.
{"formula": "B2AsP", "space_group": "P-4m2", "property": "point defect", "of": {"defect": "P on As's site"}, "method": {"name": "HSE06 supercell at one k-point, with the atoms held where r²SCAN left them after a search in PBEsol, and corrected for its size", "program": "VASP 6.6.1, with our DFT code for the band gap and the permittivities, and pydefect 0.10.1 for the correction"}, "notes": ["Charges from +2 to −2 were calculated, in a supercell of 68 atoms whose images lie 9.9 Å apart. There, at one mean-value k-point, away from Γ, VASP relaxed 13 defect structures with PBEsol, and then, with r²SCAN, the best at each charge that the defect held. A relaxation stops, often at its first step in the second functional, once it is predicted to gain under 4 meV more in the first or 8 meV in the second, and that gain is counted. One that runs out of steps may have up to 50 meV left. The size correction (after Kumagai and Oba) uses a static permittivity of 9.1 to 9.2 by axis.", "VASP then ran HSE06 on one of the defect's structures and on the perfect cell, with the atoms held. Those are the states that were stable in r²SCAN or might become so, and the hybrid hasn't tested any other charge. The valence-band top is the perfect cell's highest level, moved by r²SCAN's step from its k-point to the true top, and the gap of 1.8 eV is HSE06's by our DFT code.", "An electron that might trap itself beside it wasn't sought. Only the nearest neighbours are listed, so longer bonds may be left out.", "The remaining notes are on the crystal's structure and ground state.", "The gap in r²SCAN is typically 20 to 30% too narrow, by our tests."], "structure": {"cell": {"a": 3.293, "c": 4.661}, "sites": [["B", "2g", 0, 0.5, 0.2624], ["As", "1a", 0, 0, 0], ["P", "1c", 0.5, 0.5, 0.5]], "relaxed_in": "r²SCAN", "starting_structure": "a calculated one from the Alexandria database"}, "values": {"host_band_gap_eV": 1.8, "stable_charges": [0], "transition_levels": []}, "ground_state": {"method": "r²SCAN", "program": "our DFT code", "energy_above_hull_meV_per_atom": 29, "magnetic_order": "none"}, "notes_on_the_results": {"notes": ["The defect is neutral at every Fermi level, with no level found in the gap. No positive state was found to be stable in the gap. No negative state was found to be stable in the gap.", "Counting from the valence-band top, the study from r²SCAN's energies, in the same gap, has no level in the gap.", "At a charge of 0, it has 4 B at 1.97 Å, where As had 4 B at 2.05 Å."], "on_the_method": {"known_error": "This sort of defect wasn't checked systematically, but donors' levels deeper than 0.1 eV were 0.3 eV from measured ones on average, and anion vacancies' 0.5 eV."}}, "run_times": {"this_property": ["Our DFT code, r²SCAN single point (4 atoms, 245 k-points): 5 s on 4 vCPUs (Intel Xeon).", "Our DFT code, HSE06 single point with band energies (4 atoms, 256 k-points, bands at 3 k-points): 16 s on 16 vCPUs (Intel Xeon).", "Our DFT code, r²SCAN single point with band energies (4 atoms, 567 k-points, bands at 4 k-points): 7 s on 4 vCPUs (Intel Xeon).", "Our DFT code, r²SCAN DFPT Γ-point phonons, permittivity and Born charges with their ground state (4 atoms, 490 k-points, 1,690-point k-mesh for the density and further k-points of its own for the field's response): 53 s on 4 vCPUs (AMD EPYC).", "pydefect, finite-size charge corrections, 11 runs: 3 s each on 4 vCPUs (AMD EPYC), summing to 33 s.", "Its runs, timed or not, include those on the perfect crystal, and the semilocal search for the defect's structures."]}}